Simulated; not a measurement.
{"formula": "YMgPt4Ga2", "space_group": "R-3m", "property": "relaxed structure and formation energy", "method": {"name": "r²SCAN", "program": "our DFT code", "known_error": "On alloys and other crystals with few anions or none in our tests, it missed measured formation enthalpies by 0.05 eV per atom and volumes by 1.5% on average. Its competing phases and elements may have used any of our builds. Put on one zero, their energies agreed within 0.13 meV per atom in nine of ten, but about one magnetic run in fifty ended in another state."}, "notes": ["A learned potential took the relaxation's first steps, and DFT finished it. No distortion of lower symmetry was looked for, except any that an order of spins or orbitals brings, so the crystal may be unstable against one.", "The values with spin–orbit coupling rest on a further run, with no atom moved. All the others leave it out. In our tests on six compounds, our DFT code and VASP differed by 0.01 eV per atom on average in the coupling's effect on the formation energy.", "The hull is built from a list of measured and predicted phases of these elements, in the same method. Most of those were relaxed by a learned potential and then loosely by DFT, which in a few left the potential's cell as it was.", "In our tests the cohesive energies of 22 transition metals missed by 0.4 eV per atom on average, and a compound carries its elements' errors in proportion.", "The states at the Fermi level are averaged over about 0.1 eV.", "A label such as Pt1 counts that element's sites, in the structure's order.", "The formation energy is relative to hcp Y (ferromagnetic in r²SCAN, unlike the real metal; the moments lower that metal by about 40 meV per Y atom), hcp Mg, fcc Pt and α-Ga.", "Our list of phases has no other structure of this formula, so none was compared."], "values": {"formation_energy_eV_per_atom": -0.907, "energy_above_hull_meV_per_atom": 91, "cohesive_energy_eV_per_atom": 5.19, "band_gap_eV": 0.0, "states_at_fermi_level_per_eV_per_atom": 0.42, "unenhanced_sommerfeld_coefficient_mJ_per_K2_per_mol_of_atoms": 1.0, "density_g_per_cm3": 12.61, "volume_Å3_per_atom": 17.01, "magnetic_order": "none", "formation_energy_with_spin_orbit_eV_per_atom": -0.871, "band_gap_with_spin_orbit_eV": 0.0, "states_at_fermi_level_with_spin_orbit_per_eV_per_atom": 0.45, "dimensions_of_bonding": 3, "is_polar": false, "nearest_neighbours_Å": {"Mg–Pt": 2.54, "Pt–Ga": 2.56, "Y–Pt": 3.01}, "neighbours": {"Y": "8 Pt (6 at 3.01 and 2 at 3.34 Å) and 6 Ga at 3.38 Å", "Mg": "8 Pt (2 at 2.54 and 6 at 2.64 Å) [cube]", "Pt1": "3 Mg at 2.64 Å, 4 Ga (3 at 2.70 and 1 at 2.85 Å), 6 Pt (3 at 2.98 and 3 at 3.07 Å) and 1 Y at 3.34 Å", "Pt2": "1 Mg at 2.54 Å, 3 Ga at 2.56 Å, 3 Pt at 2.98 Å and 3 Y at 3.01 Å", "Ga": "7 Pt (3 at 2.56, 3 at 2.70 and 1 at 2.85 Å), 3 Mg at 3.16 Å and 3 Y at 3.38 Å"}, "lowest_mixture_of_other_formulas": [{"formula": "YPt3Ga2", "space_group": "P6_3/mmc", "share_of_atoms": 0.6, "formation_energy_eV_per_atom": -1.028, "structure_is_from": "Alexandria"}, {"formula": "Mg5Pt6Ga", "space_group": "Immm", "share_of_atoms": 0.3, "formation_energy_eV_per_atom": -0.889, "structure_is_from": "Alexandria"}, {"formula": "Y6Pt13Ga4", "space_group": "Im-3m", "share_of_atoms": 0.058, "formation_energy_eV_per_atom": -1.173}, {"formula": "Y4Pt7Ga6", "space_group": "Im-3m", "share_of_atoms": 0.043, "formation_energy_eV_per_atom": -1.127, "structure_is_from": "our own calculations"}], "energy_above_that_mixture_meV_per_atom": 91}, "structure": {"cell": {"a": 4.306, "c": 25.419}, "sites": [["Y", "3a", 0, 0, 0], ["Mg", "3b", 0, 0, 0.5], ["Pt", "6c", 0, 0, 0.1313], ["Pt", "6c", 0, 0, 0.4001], ["Ga", "6c", 0, 0, 0.2434]], "relaxed_in": "r²SCAN", "before_relaxation": {"source": "a calculated one from the Alexandria database", "space_group": "R-3m", "cell": {"a": 4.355, "c": 25.398}, "sites": [["Y", "3a", 0, 0, 0], ["Mg", "3b", 0, 0, 0.5], ["Pt", "6c", 0, 0, 0.1307], ["Pt", "6c", 0, 0, 0.3989], ["Ga", "6c", 0, 0, 0.2442]]}}, "notes_on_the_results": {"notes": ["No lower state came from starting with parallel spins."]}, "run_times": {"relaxation_and_ground_state": ["The learned potential PET-MAD, first guess at the structure, which DFT may not use (8 atoms): 26 s on 4 vCPUs (AMD EPYC).", "Our DFT code, r²SCAN single point, 5 runs (8 atoms): from 11 s (256 k-points, light settings) to 23 s (722 k-points) on 4 vCPUs (Intel Xeon), summing to 87 s.", "Our DFT code, r²SCAN relaxation, 2 runs (8 atoms): 7 s (338 k-points, 5 steps) and 11 s (722 k-points, 4 steps) on 16 vCPUs.", "Our DFT code, r²SCAN single point with band energies (8 atoms, 392 k-points, bands at 180 k-points): 9 s on 16 vCPUs (Intel Xeon).", "Our DFT code, r²SCAN single point with density of states (8 atoms, 196 k-points, 1,568-point k-mesh for the density of states): 22 s on 4 vCPUs (Intel Xeon).", "Our DFT code, r²SCAN+SOC single point with density of states (8 atoms, 196 k-points, 1,568-point k-mesh for the density of states): 16 s on 16 vCPUs (Intel Xeon).", "Together these used 20 vCPU-minutes."]}}